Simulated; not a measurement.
{"formula": "CoIrAl2", "space_group": "P4/mmm", "property": "magnetic moments under pressure", "method": {"name": "r²SCAN, from cells of slightly less and more volume with the shape and atoms relaxed, at 0 K", "program": "dft", "known_error": "In our tests of r²SCAN on three strongly magnetic metals, the net moment's fall with pressure was within 12% of the measured one in two of them, but three times too small in YFe₂, and in 29 crystals whose d ln m/d ln V was 1 or more, another meta-GGA found no magnetic order in half, and typically differed by a factor of two in the rest."}, "notes": ["The values leave out spin–orbit coupling.", "The remaining notes are on the crystal's structure and ground state.", "r²SCAN puts the magnetic metals Cr, Fe and Co too low in energy beside many of their compounds, so one that has been made can seem unstable, most of all where that element is among its competing phases.", "r²SCAN can give a metal moments that are too large, or that the real one lacks, and can choose the wrong order."], "caution": "The crystal's structure or ground state is in some doubt; see the notes after the results.", "structure": {"cell": {"a": 2.932, "c": 5.785}, "sites": [["Co", "1a", 0, 0, 0], ["Ir", "1b", 0, 0, 0.5], ["Al", "2h", 0.5, 0.5, 0.2345]], "relaxed_in": "r²SCAN", "starting_structure": "a calculated one from the Open Quantum Materials Database"}, "values": {"log_moment_slope_with_log_volume": 2.87, "hydrostatic_bulk_modulus_GPa": 215}, "ground_state": {"method": "r²SCAN", "program": "dft", "energy_above_hull_meV_per_atom": 20, "magnetic_order": "antiferromagnetic", "kind_of_order_is_decided_in_this_method": false}, "notes_on_the_results": {"notes": ["With 2% less and more volume (steps of 0.02 in ln V), and the shape and atoms relaxed, in the same magnetic order, the pressure changes by +4.50 and −4.10 GPa, which is a bulk modulus of 215 GPa. Each 1% of volume changes a by 0.34% and c by 0.32%.", "The integral of the spin density's size, which is 0.21 μB per atom, changes by −5.38% when squeezed and by +6.09% when stretched, so d ln m/d ln V is 2.87.", "The remaining notes are on the crystal's structure and ground state.", "The crystal lies 20 meV per atom above another structure of this formula, one from the Materials Project in space group Fm-3m.", "The magnetic order is undecided, since the lowest states are too close to rank with confidence."]}, "run_times": {"this_property": ["r²SCAN relaxation in a fixed cell, 5 runs (8 atoms, 864 k-points, spin-polarised): from 6 s (1 step) to 30 s (2 steps) on 16 vCPUs, summing to 82 s."]}}